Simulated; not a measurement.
{"formula": "HfRhPtIn", "space_group": "I-4m2", "property": "orbital make-up of the electronic states", "method": {"name": "r²SCAN, with Löwdin's projections of the states", "program": "our DFT code", "known_error": "In our tests on 61 crystals, our DFT code and VASP agreed within 0.05 eV on a centre and 1 point on a share nine times in ten, but another choice of orbitals often changes a share by 10 to 60% of itself, and typically moves a centre by 0.1 eV, or by 0.3 for an early metal's d and 0.7 for a metal's p."}, "notes": ["Our DFT code projects the states on free atoms' orbitals, made orthogonal by Löwdin's method, and our own script averages over energy, so counts and shares are approximate.", "A shell's centre is the mean energy of the middle 80% of its filled states, over all its element's atoms, and its marks are the means around their 10% and 90% points. Its count includes its share of the bonds, so a formally empty shell has one too.", "Energies are from the Fermi level, and states are counted down to −12 eV, or −17 for Hf 5d, In 5s and In 5p. A shell may have gaps between its marks, so its centre is a mean and needn't be a level. Weight in a distant band can pull a mark far out, and the centre too.", "Densities of states are of both spins, and are converged to about 5%, except beside narrow peaks and in dips. Those at the Fermi level are averaged over about 0.1 eV, so beside a steep edge they take in its tail.", "The rest of the states lies in shells that aren't named, such as most elements' outer s, or in no orbital, as between the atoms. Most metals' empty p shells aren't projected on, so their neighbours' counts and shares take in part of that weight.", "These states are calculated without spin–orbit coupling, which would split Hf 5d, In 5p and Pt 5d."], "structure": {"cell": {"a": 4.232, "c": 7.605}, "sites": [["Hf", "2a", 0, 0, 0], ["Rh", "2c", 0, 0.5, 0.25], ["Pt", "2d", 0, 0.5, 0.75], ["In", "2b", 0, 0, 0.5]], "relaxed_in": "r²SCAN", "starting_structure": "a calculated one from the Alexandria database"}, "values": {"filled_shells": {"Hf 5d": {"electrons_per_atom": 2.9, "centre_eV": -3.41, "lower_mark_eV": -6.5, "upper_mark_eV": -0.8}, "Rh 4d": {"electrons_per_atom": 8.4, "centre_eV": -2.91, "lower_mark_eV": -5.0, "upper_mark_eV": -1.7}, "Pt 5d": {"electrons_per_atom": 8.9, "centre_eV": -4.26, "lower_mark_eV": -5.6, "upper_mark_eV": -2.3}, "In 5s": {"electrons_per_atom": 1.1, "centre_eV": -7.12, "lower_mark_eV": -9.1, "upper_mark_eV": -2.2}, "In 5p": {"electrons_per_atom": 2.4, "centre_eV": -3.96, "lower_mark_eV": -6.8, "upper_mark_eV": -0.9}}, "states_at_the_fermi_level_per_eV_per_atom": 0.18, "mean_states_per_eV_per_atom_in_ranges_from_the_fermi_level": {"−1.5 to 0 eV": 0.33, "−0.3 to 0 eV": 0.26, "0 to 0.3 eV": 0.24, "0 to 1.5 eV": 0.51}, "shares_at_the_fermi_level_percent": {"Rh 4d": 29, "Hf 5d": 27, "In 5p": 20, "Pt 5d": 16, "In 5s": 1, "the rest": 8}, "states_at_the_fermi_level_per_eV_per_atom_of_its_element": {"Hf 5d": 0.19, "Rh 4d": 0.21, "Pt 5d": 0.11, "In 5s": 0.004, "In 5p": 0.14}}, "ground_state": {"method": "r²SCAN", "program": "our DFT code", "energy_above_hull_meV_per_atom": 49, "magnetic_order": "none"}, "notes_on_the_results": {"notes": ["Within 1.5 eV of the Fermi level the density of states, per eV and atom and averaged over about 0.1 eV, is highest (1.40) at +0.40 eV. It stays above half of that from +0.28 to +0.53 eV. Within 1.5 eV of the Fermi level it is lowest (0.15) at +0.10 eV."]}, "run_times": {"this_property": ["Our DFT code, r²SCAN single point with density of states (4 atoms, 10×10×10 k-mesh, 18×18×18 k-mesh for the density of states): 46 s on 4 vCPUs (AMD EPYC)."]}}